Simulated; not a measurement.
{"formula": "EuIr4In2Ge4", "space_group": "I-42m", "property": "altermagnetism and spin splitting", "method": {"name": "r²SCAN", "program": "dft", "known_error": "Its classing of a given order agreed with a second analysis for all 137 antiferromagnets in our tests, so it is as sure as the calculated order and structure."}, "notes": ["In the calculated order, spins are opposed in all of the Eu–Eu pairs at 6.56 Å and in none at 6.94 Å. The real crystal's pattern can be another.", "The values leave out spin–orbit coupling.", "The remaining notes are on the crystal's structure and ground state.", "r²SCAN puts Eu's filled 4f levels too high, which narrows the gap of a compound of divalent Eu or closes it, and its volume can be 5% too small.", "In an intermetallic compound, boride, carbide or silicide of a transition metal, the gap in r²SCAN can be too wide as well as too narrow.", "r²SCAN can choose the wrong magnetic order, or give one to a crystal that really has none."], "structure": {"cell": {"a": 6.941, "c": 8.714}, "sites": [["Eu", "2a", 0, 0, 0], ["Ir", "8i", 0.1592, 0.1592, 0.3978], ["In", "4c", 0, 0.5, 0], ["Ge", "8i", 0.1817, 0.1817, 0.694]], "relaxed_in": "r²SCAN", "starting_structure": "a calculated one from the Materials Project"}, "values": {"is_altermagnet": false, "largest_spin_moment_within_a_sphere_μB": 6.8}, "ground_state": {"method": "r²SCAN", "program": "dft", "energy_above_hull_meV_per_atom": 0, "magnetic_order": "antiferromagnetic"}, "notes_on_the_results": {"notes": ["It isn't an altermagnet, since a translation takes one spin's atoms to the other's, which makes the two spins' bands the same at every k-point. None of the orders that were searched is one."]}}